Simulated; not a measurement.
{"formula": "Co(VO)2(PO4)2·4H2O", "space_group": "P-1", "property": "phonon spectrum", "method": {"name": "harmonic phonons by finite displacements in r²SCAN+U", "program": "The DFT code for the forces and phonopy 4.13 for the interpolation, with our own scripts for the force constants and sums", "known_error": "In our tests of r²SCAN on magnetic insulators, mostly with a U, the highest optical frequency at Γ, without any longitudinal shift, was typically 1% from the measured one and at worst 35% (17 crystals), and the entropy, which lacks the spins' part, up to 22% too low (4)."}, "notes": ["The force constants are from frozen waves at 8 distinct wavevectors, on a superlattice that is at least 12 Å across.", "The LO–TO splitting is from Born charges and ε∞ found by perturbation theory with PBEsol+U, on the crystal as relaxed in PBEsol+U, with a U of 3.32 eV on Co and 2.4 eV on V, so the longitudinal modes and the highest frequency are less sure than the rest.", "The optical frequencies at Γ are without the shift of the longitudinal modes.", "The sums over the modes are given whether or not the crystal survives to each temperature, and leave out anharmonicity, thermal expansion and the spins' part.", "An instability between the calculated wavevectors could be missed, as could a weak one to a uniform strain.", "The Debye temperature is that of a Debye spectrum with the same mean frequency, and can lie far from the usual one, which rests on the sound waves.", "The dispersion's lines are in the reciprocal axes of the conventional cell, and run from Γ up to the wave that doubles the primitive cell. A point with * is interpolated, which is least sure for the lowest branches, and can make a real mode imaginary. At ζ = 0 the longitudinal modes have their shift for that direction.", "Wavevectors q are in the reciprocal axes of the conventional cell.", "The remaining notes are on the crystal's structure and ground state.", "The crystal's structure is within 0.1 Å of space group I4/m.", "In our tests on oxides, the gap in r²SCAN with a U missed measured ones by 0.5 eV on average, and was about as often too wide as too narrow.", "r²SCAN+U can choose the wrong magnetic order, or give one to a crystal that really has none.", "With a U, an order of the d orbitals can distort a crystal far more than it really does."], "caution": "Some of these results are doubtful; see the notes after them.", "values": {"has_imaginary_modes": false, "highest_frequency_cm-1": 3607, "optical_frequencies_at_gamma_cm-1": [88, 94, 95, 115, 115, 134, 149, 176, 178, 187, 192, 201, 209, 215, 216, 221, 222, 232, 232, 246, 247, 254, 279, 285, 300, 300, 302, 352, 362, 382, 384, 425, 426, 440, 440, 446, 503, 507, 533, 540, 540, 556, 564, 574, 580, 609, 628, 669, 726, 728, 769, 817, 850, 852, 855, 892, 974, 989, 1002, 1005, 1006, 1009, 1009, 1015, 1031, 1118, 1591, 1592, 1605, 1621, 3443, 3449, 3451, 3479, 3501, 3508, 3510, 3518], "highest_longitudinal_frequency_at_gamma_cm-1": 3607, "frequencies_at_zone_boundary_cm-1": {"q = (0, 0, 1/2)": [41, 50, 75, 76, 102, 110, 130, 138, 140, 146, 154, 173, 181, 188, 190, 199, 207, 218, 229, 231, 232, 250, 258, 262, 263, 264, 270, 297, 300, 314, 347, 373, 386, 387, 425, 427, 434, 434, 439, 508, 516, 540, 542, 546, 551, 567, 567, 599, 633, 646, 680, 725, 727, 751, 830, 850, 855, 861, 884, 973, 989, 1001, 1003, 1003, 1008, 1012, 1012, 1042, 1148, 1592, 1592, 1604, 1621, 3450, 3452, 3452, 3483, 3500, 3505, 3509, 3590], "q = (1/2, 0, 0)": [54, 70, 98, 103, 107, 114, 123, 149, 153, 158, 159, 182, 186, 189, 195, 207, 215, 218, 221, 226, 229, 233, 242, 242, 251, 288, 294, 302, 350, 353, 353, 382, 392, 400, 402, 415, 417, 437, 439, 509, 522, 530, 536, 546, 554, 559, 577, 587, 591, 660, 664, 726, 737, 789, 804, 841, 865, 870, 871, 986, 986, 1003, 1003, 1007, 1008, 1022, 1026, 1106, 1127, 1592, 1592, 1610, 1611, 3444, 3448, 3461, 3472, 3500, 3506, 3519, 3527], "q = (1/2, 0, 1/2)": [55, 69, 98, 104, 107, 117, 124, 151, 154, 157, 162, 181, 186, 186, 194, 209, 213, 218, 219, 226, 228, 234, 241, 241, 252, 289, 294, 302, 350, 352, 355, 382, 391, 400, 401, 415, 418, 438, 439, 510, 523, 528, 535, 546, 554, 559, 574, 587, 591, 662, 664, 725, 736, 788, 804, 842, 865, 870, 871, 985, 986, 1001, 1005, 1007, 1009, 1022, 1025, 1107, 1126, 1592, 1593, 1610, 1611, 3448, 3450, 3459, 3470, 3500, 3508, 3520, 3523], "q = (0, 1/2, 0)": [55, 70, 96, 105, 108, 114, 121, 150, 152, 159, 161, 181, 188, 191, 192, 206, 215, 218, 219, 226, 227, 232, 241, 243, 253, 290, 293, 302, 350, 352, 353, 381, 394, 400, 402, 414, 418, 438, 438, 520, 524, 533, 535, 549, 552, 556, 570, 574, 592, 660, 664, 724, 738, 790, 803, 840, 864, 871, 875, 986, 986, 1002, 1003, 1007, 1009, 1022, 1025, 1105, 1127, 1592, 1592, 1611, 1611, 3448, 3450, 3458, 3475, 3501, 3506, 3515, 3526], "q = (0, 1/2, 1/2)": [55, 69, 97, 103, 107, 115, 121, 150, 153, 159, 161, 182, 186, 188, 195, 205, 216, 218, 220, 225, 230, 235, 240, 242, 250, 288, 294, 302, 350, 353, 356, 382, 392, 400, 401, 414, 418, 438, 439, 521, 522, 533, 535, 550, 554, 556, 569, 576, 593, 662, 664, 724, 737, 790, 803, 840, 863, 872, 874, 986, 986, 1001, 1005, 1008, 1008, 1022, 1026, 1107, 1126, 1592, 1592, 1611, 1611, 3443, 3452, 3456, 3472, 3502, 3506, 3515, 3531], "q = (1/2, 1/2, 0)": [57, 80, 96, 99, 116, 122, 129, 144, 168, 172, 172, 180, 184, 198, 200, 208, 212, 217, 222, 234, 237, 241, 245, 264, 268, 308, 332, 332, 335, 335, 348, 364, 370, 384, 389, 432, 438, 443, 446, 521, 522, 525, 541, 541, 553, 555, 559, 581, 589, 662, 666, 707, 771, 781, 799, 850, 855, 865, 878, 988, 989, 990, 990, 1016, 1020, 1021, 1023, 1122, 1138, 1591, 1593, 1608, 1610, 3446, 3451, 3459, 3467, 3502, 3506, 3510, 3522], "q = (1/2, 1/2, 1/2)": [57, 80, 99, 103, 116, 122, 128, 145, 168, 172, 172, 179, 183, 197, 199, 205, 214, 216, 219, 234, 237, 245, 245, 265, 268, 308, 331, 332, 334, 335, 348, 364, 369, 385, 389, 431, 438, 443, 446, 519, 522, 525, 539, 543, 553, 557, 561, 581, 586, 662, 669, 707, 770, 782, 800, 852, 855, 862, 878, 988, 989, 990, 991, 1016, 1020, 1021, 1023, 1122, 1138, 1591, 1593, 1609, 1610, 3446, 3450, 3460, 3468, 3501, 3505, 3511, 3523]}, "dispersion_cm-1": {"(ζ, 0, 0)": {"ζ = 0": [0, 0, 0, 88, 94, 95, 115, 115, 134, 149, 176, 178, 187, 192, 201, 209, 216, 218, 221, 222, 232, 232, 247, 249, 254, 279, 287, 300, 302, 304, 352, 362, 383, 394, 425, 426, 440, 446, 489, 503, 507, 533, 540, 543, 556, 574, 580, 580, 609, 628, 671, 728, 735, 769, 817, 850, 852, 855, 892, 974, 989, 1003, 1005, 1009, 1009, 1015, 1031, 1080, 1131, 1591, 1593, 1605, 1621, 3443, 3449, 3458, 3479, 3501, 3508, 3518, 3533], "ζ = 1/4*": [44, 46, 69, 93, 99, 116, 122, 139, 141, 153, 169, 181, 185, 187, 201, 206, 213, 220, 221, 225, 226, 229, 240, 246, 272, 284, 290, 293, 306, 324, 351, 377, 386, 394, 420, 433, 435, 438, 465, 506, 512, 528, 540, 544, 556, 563, 577, 585, 602, 644, 670, 727, 735, 778, 812, 844, 857, 862, 885, 978, 989, 1002, 1006, 1007, 1009, 1021, 1026, 1093, 1129, 1592, 1593, 1606, 1617, 3443, 3449, 3459, 3476, 3501, 3507, 3518, 3530], "ζ = 1/2": [54, 70, 98, 103, 107, 114, 123, 149, 153, 158, 159, 182, 186, 189, 195, 207, 215, 218, 221, 226, 229, 233, 242, 242, 251, 288, 294, 302, 350, 353, 353, 382, 392, 400, 402, 415, 417, 437, 439, 509, 522, 530, 536, 546, 554, 559, 577, 587, 591, 660, 664, 726, 737, 789, 804, 841, 865, 870, 871, 986, 986, 1003, 1003, 1007, 1008, 1022, 1026, 1106, 1127, 1592, 1592, 1610, 1611, 3444, 3448, 3461, 3472, 3500, 3506, 3519, 3527]}, "(0, ζ, 0)": {"ζ = 0": [0, 0, 0, 88, 94, 95, 115, 115, 134, 149, 176, 178, 187, 193, 201, 209, 216, 217, 221, 222, 232, 232, 247, 250, 254, 279, 287, 300, 302, 304, 352, 362, 382, 396, 425, 426, 440, 446, 490, 503, 507, 533, 540, 542, 556, 574, 578, 580, 609, 628, 671, 726, 737, 769, 817, 850, 852, 855, 892, 974, 989, 1003, 1005, 1009, 1009, 1015, 1031, 1079, 1131, 1592, 1593, 1605, 1621, 3443, 3451, 3463, 3479, 3501, 3508, 3518, 3526], "ζ = 1/4*": [43, 47, 68, 92, 99, 116, 123, 139, 142, 152, 169, 181, 185, 189, 201, 206, 214, 217, 222, 222, 225, 227, 245, 247, 271, 284, 289, 294, 306, 324, 351, 377, 384, 396, 421, 433, 435, 438, 465, 509, 518, 530, 532, 541, 556, 569, 572, 580, 600, 644, 670, 725, 736, 778, 812, 843, 859, 861, 886, 978, 989, 1002, 1005, 1008, 1009, 1021, 1026, 1092, 1130, 1592, 1593, 1606, 1617, 3444, 3451, 3462, 3477, 3500, 3507, 3517, 3526], "ζ = 1/2": [55, 70, 96, 105, 108, 114, 121, 150, 152, 159, 161, 181, 188, 191, 192, 206, 215, 218, 219, 226, 227, 232, 241, 243, 253, 290, 293, 302, 350, 352, 353, 381, 394, 400, 402, 414, 418, 438, 438, 520, 524, 533, 535, 549, 552, 556, 570, 574, 592, 660, 664, 724, 738, 790, 803, 840, 864, 871, 875, 986, 986, 1002, 1003, 1007, 1009, 1022, 1025, 1105, 1127, 1592, 1592, 1611, 1611, 3448, 3450, 3458, 3475, 3501, 3506, 3515, 3526]}, "(0, 0, ζ)": {"ζ = 0": [0, 0, 0, 88, 94, 95, 115, 115, 134, 149, 176, 178, 187, 196, 201, 209, 216, 216, 221, 222, 232, 232, 247, 254, 263, 279, 299, 300, 302, 305, 352, 367, 382, 384, 425, 426, 440, 440, 446, 503, 507, 533, 540, 541, 556, 574, 580, 609, 612, 628, 693, 726, 728, 769, 817, 850, 852, 855, 892, 974, 989, 1003, 1005, 1006, 1009, 1009, 1018, 1031, 1142, 1591, 1592, 1605, 1621, 3443, 3450, 3452, 3479, 3501, 3508, 3517, 3607], "ζ = 1/4*": [26, 31, 78, 86, 86, 93, 126, 127, 131, 139, 175, 178, 182, 186, 195, 206, 212, 219, 227, 229, 231, 232, 255, 258, 259, 275, 290, 299, 300, 308, 348, 371, 383, 385, 426, 427, 436, 437, 442, 506, 511, 538, 541, 543, 550, 570, 575, 603, 623, 638, 687, 726, 727, 760, 823, 850, 855, 857, 889, 974, 989, 1002, 1004, 1004, 1011, 1011, 1012, 1038, 1145, 1592, 1592, 1605, 1621, 3446, 3450, 3452, 3481, 3500, 3508, 3512, 3599], "ζ = 1/2": [41, 50, 75, 76, 102, 110, 130, 138, 140, 146, 154, 173, 181, 188, 190, 199, 207, 218, 229, 231, 232, 250, 258, 262, 263, 264, 270, 297, 300, 314, 347, 373, 386, 387, 425, 427, 434, 434, 439, 508, 516, 540, 542, 546, 551, 567, 567, 599, 633, 646, 680, 725, 727, 751, 830, 850, 855, 861, 884, 973, 989, 1001, 1003, 1003, 1008, 1012, 1012, 1042, 1148, 1592, 1592, 1604, 1621, 3450, 3452, 3452, 3483, 3500, 3505, 3509, 3590]}}, "density_of_states": {"bin_width_cm-1": 200, "percent_of_modes": [18, 24, 18, 7, 10, 8, 0, 2, 2, 0, 0, 0, 0, 0, 0, 0, 0, 10]}, "mean_frequency_cm-1": 833, "mean_frequency_by_element_cm-1": {"Co": 199, "V": 361, "H": 1701, "P": 637, "O": 477}, "debye_temperature_of_the_mean_frequency_K": 1597, "widest_gap_cm-1": 1821, "branch_groups": [{"branches": 51, "range_cm-1": [0, 693], "kinetic_energy_percent": {"O": 66, "V": 11, "H": 10}}, {"branches": 4, "range_cm-1": [707, 830], "kinetic_energy_percent": {"H": 89}}, {"branches": 4, "range_cm-1": [839, 892], "kinetic_energy_percent": {"H": 93}}, {"branches": 10, "range_cm-1": [973, 1148], "kinetic_energy_percent": {"O": 69, "P": 24}}, {"branches": 2, "range_cm-1": [1591, 1594], "kinetic_energy_percent": {"H": 93}}, {"branches": 2, "range_cm-1": [1604, 1621], "kinetic_energy_percent": {"H": 93}}, {"branches": 4, "range_cm-1": [3442, 3483], "kinetic_energy_percent": {"H": 96}}, {"branches": 4, "range_cm-1": [3500, 3607], "kinetic_energy_percent": {"H": 92}}], "zero_point_energy_meV_per_atom": 154.8, "vibrational_free_energy_meV_per_atom": {"50 K": 155, "100 K": 154, "200 K": 147, "298 K": 136, "600 K": 74, "1000 K": -53}, "vibrational_entropy_J_per_K_mol_atoms": {"50 K": 0.8, "100 K": 3.2, "200 K": 8.7, "298 K": 13.6, "600 K": 25.2, "1000 K": 35.6}, "isochoric_heat_capacity_J_per_K_mol_atoms": {"50 K": 1.9, "100 K": 5.4, "200 K": 10.6, "298 K": 13.9, "600 K": 18.9, "1000 K": 21.4}, "isochoric_specific_heat_at_298_K_J_per_g_K": 0.828, "mean_on_site_force_constant_N_per_m": {"Co": 197, "V": 575, "H": 266, "P": 987, "O": 408}, "rms_displacement_along_one_axis_at_298_K_Å": {"Co": 0.108, "V": 0.074, "H": 0.179, "P": 0.077, "O": 0.112}, "rms_displacement_along_one_axis_at_0_K_Å": {"Co": 0.048, "V": 0.038, "H": 0.14, "P": 0.041, "O": 0.064}, "rms_displacement_by_axis_at_298_K_Å": {"Co": {"a": 0.119, "b": 0.118, "c": 0.098}, "V": {"a": 0.069, "b": 0.07, "c": 0.078}, "H": {"a": 0.185, "b": 0.185, "c": 0.173}, "P": {"a": 0.067, "b": 0.068, "c": 0.086}, "O": {"a": 0.115, "b": 0.116, "c": 0.109}}}, "structure": {"cell": {"a": 6.252, "b": 6.252, "c": 7.977, "alpha": 112.9, "beta": 112.57, "gamma": 90.01}, "sites": [["Co", "1a", 0, 0, 0], ["V", "2i", 0.2756, 0.2764, 0.5533], ["H", "2i", 0.1179, 0.3042, 0.885], ["H", "2i", 0.2428, 0.4178, 0.1232], ["H", "2i", 0.2983, 0.7601, 0.8815], ["H", "2i", 0.4193, 0.8827, 0.1199], ["P", "2i", 0.2501, 0.7498, 0.5001], ["O", "2i", 0.0137, 0.2968, 0.6372], ["O", "2i", 0.1581, 0.1575, 0.3138], ["O", "2i", 0.1917, 0.2702, 0.002], ["O", "2i", 0.2698, 0.8097, 0.0023], ["O", "2i", 0.2952, 0.6211, 0.6372], ["O", "2i", 0.3387, 0.0147, 0.6367], ["O", "2i", 0.3806, 0.6598, 0.3637]], "relaxed_in": "r²SCAN+U (U = 2.3 eV on Co and 1 eV on V)", "starting_structure": "a measured one from the Crystallography Open Database"}, "ground_state": {"method": "r²SCAN+U", "program": "dft", "energy_above_hull_meV_per_atom": 0, "magnetic_order": "antiferromagnetic", "kind_of_order_is_decided_in_this_method": false}, "notes_on_the_results": {"notes": ["The zone's boundary is listed only where a wave doubles the cell. The softest mode there has 48% of its kinetic energy on O, 32% on V and 19% on P, and moves the atoms mostly along b.", "The forces are those of its calculated antiferromagnetic order at 0 K.", "Its d or f orbitals are ordered, and how its modes split depends on which of their states the search found.", "The remaining notes are on the crystal's structure and ground state.", "The crystal's relaxation began in space group I4/m with 27 atoms in the primitive cell, and didn't keep that symmetry.", "The magnetic order is undecided, since the lowest states are too close to rank with confidence.", "The gap depends on the order: in r²SCAN+U and on the same k-points, another state, with a net moment of 5.0 μB per formula unit, has a gap that is 0.21 eV narrower."]}, "run_times": {"this_property": ["r²SCAN+U single point, 379 runs (spin-polarised): from 46 s to 3.9 min (both of those: 54 atoms, 4×4×4 k-mesh) on 16 vCPUs, summing to 14 h.", "PBEsol+U single point, 3 runs (54 atoms, spin-polarised): from 18 s (3×3×3 k-mesh) to 36 s (72 k-points) on 16 vCPUs (AMD EPYC), summing to 75 s.", "PBEsol+U search for the lowest filling of the orbitals (54 atoms, 8 k-points, spin-polarised, light settings): 5.6 min on 4 vCPUs (AMD EPYC).", "PBEsol+U relaxation (54 atoms, 3×3×3 k-mesh, spin-polarised, 9 steps): 58 s on 16 vCPUs (AMD EPYC).", "PBEsol+U single point with band energies, 2 runs (54 atoms, 72 k-points, spin-polarised): 20 s (bands at 5 k-points) and 39 s (bands at 46 k-points) on 16 vCPUs (AMD EPYC).", "PBEsol+U DFPT permittivity and Born charges with their ground state (54 atoms, 36 k-points, further k-points of its own for the field's response, spin-polarised): 3.6 min on 16 vCPUs (AMD EPYC).", "phonopy, phonon spectrum and thermal properties from given force constants (27 atoms): 15 s on 4 vCPUs (AMD EPYC).", "phonopy, phonon density of states from given force constants (27 atoms): 6 s on 4 vCPUs (AMD EPYC).", "phonopy, phonon dispersion from given force constants (27 atoms): 2 s on 4 vCPUs (AMD EPYC).", "Together these used 219 vCPU-hours."]}}